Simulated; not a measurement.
{"formula": "Rh2AuIn2", "space_group": "P4/mbm", "property": "orbital make-up of the electronic states", "method": {"name": "r²SCAN, with Löwdin's projections of the states", "program": "our DFT code", "known_error": "In our tests on 61 crystals, our DFT code and VASP agreed within 0.05 eV on a centre and 1 point on a share nine times in ten, but another choice of orbitals often changes a share by 10 to 60% of itself, and typically moves a centre by 0.1 eV, or by 0.3 for an early metal's d and 0.7 for a metal's p."}, "notes": ["Our DFT code projects the states on free atoms' orbitals, made orthogonal by Löwdin's method, and our own script averages over energy, so counts and shares are approximate.", "A shell's centre is the mean energy of the middle 80% of its filled states, over all its element's atoms, and its marks are the means around their 10% and 90% points. Its count includes its share of the bonds, so a formally empty shell has one too.", "Energies are from the Fermi level, and states are counted down to −12 eV, or −17 for In 5s and In 5p. A shell may have gaps between its marks, so its centre is a mean and needn't be a level. Weight in a distant band can pull a mark far out, and the centre too.", "Densities of states are of both spins, and are converged to about 5%, except beside narrow peaks and in dips. Those at the Fermi level are averaged over about 0.1 eV, so beside a steep edge they take in its tail.", "The rest of the states lies in shells that aren't named, such as most elements' outer s, or in no orbital, as between the atoms. Most metals' empty p shells aren't projected on, so their neighbours' counts and shares take in part of that weight.", "These states are calculated without spin–orbit coupling, which would split Au 5d and In 5p."], "values": {"filled_shells": {"Rh 4d": {"electrons_per_atom": 8.5, "centre_eV": -2.2, "lower_mark_eV": -4.4, "upper_mark_eV": -0.9}, "Au 5d": {"electrons_per_atom": 9.7, "centre_eV": -4.07, "lower_mark_eV": -5.1, "upper_mark_eV": -2.1}, "In 5s": {"electrons_per_atom": 1.1, "centre_eV": -6.25, "lower_mark_eV": -8.4, "upper_mark_eV": -2.7}, "In 5p": {"electrons_per_atom": 2.0, "centre_eV": -3.72, "lower_mark_eV": -7.1, "upper_mark_eV": -0.9}}, "states_at_the_fermi_level_per_eV_per_atom": 0.39, "mean_states_per_eV_per_atom_in_ranges_from_the_fermi_level": {"−1.5 to 0 eV": 0.86, "−0.3 to 0 eV": 0.4, "0 to 0.3 eV": 0.43, "0 to 1.5 eV": 0.37}, "shares_at_the_fermi_level_percent": {"Rh 4d": 54, "In 5p": 26, "Au 5d": 5, "In 5s": 4, "the rest": 11}, "states_at_the_fermi_level_per_eV_per_atom_of_its_element": {"Rh 4d": 0.53, "Au 5d": 0.092, "In 5s": 0.035, "In 5p": 0.25}}, "structure": {"cell": {"a": 7.417, "c": 3.191}, "sites": [["Rh", "4g", 0.1369, 0.6369, 0], ["Au", "2a", 0, 0, 0], ["In", "4h", 0.3381, 0.8381, 0.5]], "relaxed_in": "r²SCAN", "starting_structure": "a calculated one from the Alexandria database"}, "ground_state": {"method": "r²SCAN", "program": "our DFT code", "energy_above_hull_meV_per_atom": 95, "magnetic_order": "none"}, "notes_on_the_results": {"notes": ["Within 1.5 eV of the Fermi level the density of states, per eV and atom and averaged over about 0.1 eV, is highest (1.84) at −1.45 eV. Within 1.5 eV of the Fermi level it is lowest (0.20) at the upper end of that range."]}, "run_times": {"this_property": ["Our DFT code, r²SCAN single point with density of states (10 atoms, 275 k-points, 1,701-point k-mesh for the density of states): 20 s on 16 vCPUs (Intel Xeon)."]}}